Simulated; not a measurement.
{"formula": "MgCdSe2", "space_group": "P-4m2", "property": "point defect", "of": {"defect": "Eu on Cd's site"}, "method": {"name": "r²SCAN+rVV10 supercell at one k-point, searched from several starting structures in PBEsol, corrected for its size, and set against HSE06's band edges", "program": "VASP 6.6.1, with our DFT code for the band edges and the permittivity, and pydefect 0.10.1 for the correction", "known_error": "Levels of a 4f shell weren't checked against measurement, but in r²SCAN Eu's lay 1.1 and 2.9 eV nearer the valence band, in two crystals, than an empirical model of spectra puts them; formation energies were 0.5 eV off for Schottky and Frenkel pairs, nearly all in halides, and a like calculation of neutral oxygen vacancies was 0.8 eV off."}, "notes": ["Charges from +1 to −1 were calculated, in a supercell of 48 atoms whose images lie 11.3 Å apart. There, at one k-point, VASP relaxed six defect structures with PBEsol, and then, with r²SCAN+rVV10, the best at each charge that the defect held. A relaxation stops, often at its first step in the second functional, once it is predicted to gain under 4 meV more in the first or 8 meV in the second, and that gain is counted. One that runs out of steps may have up to 50 meV left. The size correction (after Kumagai and Oba) uses a static permittivity of 7.9 to 8.1 by axis.", "Where Eu has a partly filled d or f shell, its levels are less sure, since r²SCAN misplaces such a shell. Spin–orbit coupling is left out, though it is strong in the f shell of Eu.", "Each charge's spin was set by Hund's rule. Only the nearest neighbours are listed, so longer bonds may be left out. HSE06 often makes so wide a gap too narrow, by a few tenths of an eV or, in the widest, by over 2 eV, so levels may lie further from one edge or both than is given, and one just inside the true gap may be missed. The edges' error also passes into the formation energies of charged states, and of those with a shallow or localised carrier.", "The remaining notes are on the crystal's structure and ground state.", "The gap in r²SCAN+rVV10 is typically 20 to 30% too narrow, by our tests."], "caution": "Some of these results are doubtful; see the notes after them.", "values": {"host_band_gap_eV": 2.49, "stable_charges": [1, 0], "transition_levels": [{"charges": "+1/0", "above_valence_band_eV": 0.8, "below_conduction_band_eV": 1.69}], "formation_energy_with_fermi_level_at_valence_band_top_eV": {"+1": 0.36, "0": 1.17}, "formation_energy_with_fermi_level_in_mid_gap_eV": 1.17, "growth_for_these_energies": {"favours_the_defect": "most", "chemical_potentials_from_elements_at_0_K_eV": {"Eu": -3.25, "Cd": 0.0}, "in_equilibrium_with": ["the phases into which the crystal would decompose, in its place", "solid MgSe from the Materials Project", "solid EuSe from the Materials Project"]}, "unpaired_electrons": {"+1": 6, "0": 7}, "capture_of_a_carrier": {"charge_before": 1, "captures": "electron", "zero_phonon_line_eV": 1.69, "relaxation_energy_eV": 0.18, "mean_phonon_energy_meV": null, "huang_rhys_factor": null, "classical_barrier_to_nonradiative_capture_eV": null, "emission_peak_if_radiative_eV": 1.51, "emission_width_at_300_K_eV": 0.23}}, "structure": {"cell": {"a": 4.259, "c": 5.991}, "sites": [["Mg", "1a", 0, 0, 0], ["Cd", "1c", 0.5, 0.5, 0.5], ["Se", "2g", 0, 0.5, 0.2388]], "relaxed_in": "r²SCAN+rVV10", "starting_structure": "a calculated one, made by putting other elements into a structure from the Materials Project or the Crystallography Open Database and relaxing it with the learned potential PET-OMat"}, "ground_state": {"method": "r²SCAN+rVV10", "program": "our DFT code", "energy_above_hull_meV_per_atom": 14, "magnetic_order": "none"}, "notes_on_the_results": {"notes": ["Aligned by the mean electrostatic potential, HSE06's valence-band top lies 0.30 eV below r²SCAN+rVV10's, and its conduction-band bottom 0.17 eV above r²SCAN+rVV10's, whose gap is 2.02 eV with the supercell's settings. Unless it is said below, a deep level stays put while those edges move, so its depth changes by that edge's shift.", "At a charge of +1, with six unpaired electrons and 94% of the atoms' spin on one Eu, it has 4 Se at 2.79 to 2.82 Å, where Cd had 4 Se at 2.64 Å. At a charge of 0, with seven unpaired electrons and 99% of the atoms' spin on one Eu, it has 4 Se at 2.85 Å, where Cd had 4 Se at 2.64 Å.", "These energies put the crystal 14 meV per atom above its competing phases, which is within the functional's error, so the chemical potentials are those at which those phases coexist.", "At a charge of +1 the defect can capture an electron from the conduction-band bottom, which frees 1.69 eV. The atoms then move, by 1.2 amu^½ Å in mass-weighted distance, and give 0.18 eV to phonons, so the emission peaks at 1.51 eV. Of that relaxation, 0.10 eV is the correction for the cell's size, mostly for the ions' polarisation beyond it. The motion and its forces are only those within the cell. They relax too little within the cell for the phonons' energy to be told from noise, but by a classical estimate the band is 0.23 eV wide at half its height at 300 K. As it came, that energy is 24 meV, for a Huang–Rhys factor of 7.3, which is only for information. The two states' parabolas cross 3.2 eV up, which is the classical barrier to capture without light. Any error in HSE06's gap passes into these energies. This isn't the light of a transition within Eu's own d or f shells, which wasn't calculated. With so little relaxation the barrier can't be told from noise either. In our tests in GaN, this method's emission peaks were 0.15 to 0.9 eV too low."]}, "run_times": {"this_property": ["Our DFT code, r²SCAN single point, 2 runs (4 atoms): 3 s (96 k-points) and 7 s (360 k-points) on 4 vCPUs (Intel Xeon).", "Our DFT code, r²SCAN single point with band energies, 3 runs (4 atoms): from 4 s (96 k-points, bands at 3 k-points) to 7 s (96 k-points, bands at 78 k-points) on 4 vCPUs (Intel Xeon), summing to 16 s.", "Our DFT code, HSE06 single point (4 atoms, 108 k-points): 14 s on 16 vCPUs (Intel Xeon).", "Our DFT code, r²SCAN DFPT Γ-point phonons, permittivity and Born charges with their ground state (4 atoms, 150 k-points, 600-point k-mesh for the field's response in a reduced basis): 3.1 min on 4 vCPUs (Intel Xeon).", "pydefect, finite-size charge corrections, 7 runs: 2 s each on 4 vCPUs, summing to 14 s.", "Its runs, timed or not, include those on the perfect crystal, and any on an element, but not those behind its hull of competing phases."]}}